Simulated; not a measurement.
{"property": "capture of carriers at a defect's level", "host": "α-Al₂O₃", "formula": "Al2O3", "space_group": "R-3c", "defect": "Be on a site of Al", "symbol": "Be_Al", "level": "(+2/+1)", "series": ["Capture at the levels of Be_Al in α-Al₂O₃", "Capture at the (+2/+1) level of Be_Al in α-Al₂O₃, alone and with a neighbouring defect", "Capture at the (+2/+1) level of defects on a site of Al in α-Al₂O₃", "Capture at the (+2/+1) level of Be on a cation's site, in several hosts"], "method": "Every value is calculated by DFT, and not measured, in our plane-wave PAW DFT code. Each is under its method's name: the screened hybrid HSE06; DD-r²SCAN, which is r²SCAN with a share of 1/ε∞ = 0.322 of unscreened exact exchange; the middle-range hybrid HISS; or plain r²SCAN, whose gap is too narrow. The cell has 190 sites, on r²SCAN's lattice, with one mean-value k-point and smooth cutoffs centred on 510 eV (HSE06 and HISS) and 540 eV (DD-r²SCAN and r²SCAN). Each charge's start came from a search of many sites, shapes and spins in r²SCAN and HSE06, on an earlier build. HSE06 relaxed those starts. To find two states that a downhill path joins, one charge's structure is then given the other charge and relaxed. Each method relaxed both states at those spins, and followed each along the line through the minima, with closed shells kept unpolarised. Lower electronic states were searched for at both minima's structures, and not at the other points. The points take a looser SCF tolerance than the default, which moved a test's energy by under 0.2 meV. Where the carrier leaves its orbital on the defect, the difference of the two curves is extended as a straight line. Levels have Kumagai and Oba's correction (Phys. Rev. B 89, 195205), and count from that method's own band edges. The ions beyond the cell are added, as a second vibration that a point charge displaces, to the relaxation energies, Huang–Rhys factors, light, barriers and cross-sections. Cross-sections follow Alkauskas, Yan and Van de Walle (Phys. Rev. B 90, 075202), on each method's anharmonic curves. All take HSE06's electron–phonon coupling with the bands within 26 meV of the edge, uncorrected for the cell's charge, and a point charge's Sommerfeld factor at HSE06's harmonic mean mass. That analysis is by our own code. There is no spin–orbit coupling, dispersion term, vibrational entropy or narrowing of the gap by vibrations.", "lab_check": {"result": "This kind missed most of the marks that were set before it was compared with measurements. Only its levels passed. The figures are HSE06's, mostly for Si, Ge and GaN, and no gate oxide or silicon nitride was checked.", "levels": "Passed in HSE06 and DD-r²SCAN, and missed in the other two. 55 of 57 were found, and missed by 0.13 eV on average (10% of the gap), and by up to 0.67. DD-r²SCAN's missed by 0.13, HISS's by 0.18 and r²SCAN's by 0.28. Differences within a host missed by 0.14 eV, which is 90% of their mean size, though those over 0.2 eV had the right sign in 93% of pairs. The only three in oxides (Ga₂O₃ and ZnO) were all about 0.4 eV too shallow (34 to 71% of their depth). HSE06's gaps of GaN and AlN are 8% too narrow, and the other hybrids' 5 to 16% too wide. Oxides' gaps may be further off.", "relaxation_energies": "Missed. 20 were too large by 0.17 eV on average (53% of the measured mean), as an offset and not a factor, and the other hybrids' were larger still. In GaN about 0.07 eV of that comes from how the measured ones are defined. Changes within a host were good to 28%, and those over 0.1 eV had the right sign in 96% of pairs. Ten phonon energies were 37% too low, largely as they leave out the ions beyond the cell.", "light": "Missed. All 16 energies were too low, by 0.45 eV on average (17%; DD-r²SCAN's missed by 12% and HISS's by 11%) and by up to 1.3 in ZnO, though changes over 0.2 eV within a host all had the right sign. Ten widths in GaN were within 11% on average, but their order was unreliable.", "cross_sections": "Missed badly. 30 of 44 got a value. The 16 that release under three times their relaxation energy were off by a median factor of 10, and by up to 10⁵. The other 14 were off by a median factor of about 6,000, and by up to 10¹⁰ or more, nearly all too low, as were all 7 at attractive centres.", "barriers": "Missed. The cross-sections' own had a value for only 11, which missed by 0.02 eV on average, or as much as their size. Of the 16 classical barriers on the curves, 8 were under 0.1 eV, and the rest were 0.12 to 2.3 eV. So a high barrier or a small cross-section here doesn't show that the real capture is slow."}, "known_error": "A random sample, of 69 levels of 25 defects, was repeated in HSE06 in a cell about twice as large, at one k-point. In gaps over 2 eV the levels moved by 0.3% of the gap on average, the relaxation energies by 1.5% of their mean and the barriers by 5% of theirs. In narrower gaps those were 1.3%, 7% and 27%, the last mostly in a few cases. Cross-sections typically moved under twofold, but at worst by over 10⁵ (in Ge). By the later, fuller set of those repeats, about one in nine distances between the minima, and one in seven Huang–Rhys factors, moved by 10% or more. Searching 26 crossings in all coordinates changed their barriers by about 20% of their mean, and lowered 5 by over 0.1 eV. In a small cell, VASP's HSE06 repeated 172 sums of the two relaxation energies to 0.3% of their mean in the wider gaps, and to 0.5% in the narrower. In one more it ended in another electronic state, and was 55% higher. A barrier that rests on an extended curve is rough. Searching 61 defects again, with three times the random moves, found a lower state at 7 of their 183 stable charges (4%).", "definitions": "Q is the mass-weighted distance along the straight line from the higher charge's minimum (x = 0) to the lower's (x = 1). A charge's relaxation energy is its energy at the other's structure above its own minimum. Its phonon energy is from the cell's curvature along Q about that minimum, and its Huang–Rhys factor counts the phonons in its relaxation. A barrier on the curves is the least classical energy at which the two states meet, with the carrier at its band's edge. Tunnelling or a crossing off the line can make a real activation energy far lower, and a repulsive centre's field adds to it. Marcus's is (released − λ)²/4λ, for the mean relaxation energy λ, where the two are within twofold. A capture is inverted if it releases more than the final charge's relaxation energy. Light's energies are vertical ones, between the level and that band's edge. They're given where they lie in the gap and both charges keep the carrier on the defect, and don't show that it glows. A width is at half height, for a Gaussian. It takes one vibration along the line for all those in the cell, and so is narrower than they would give wherever soft and stiff ones both take part. A cross-section is for direct capture by many phonons alone, into one final structure, and is the coefficient over √(3kT/m), with the density-of-states mass. It leaves out capture through excited or hydrogen-like states, other vibrations, Auger capture and light, so a real one can be far larger. The carrier is taken to be in its band, though many oxides trap holes by themselves. A host's atom between the sites, with an empty site beside it, has sometimes just swung aside by about 1 Å, with its bonds whole. A small v is a vacancy.", "notes_with_values_in_HSE06_unless_they_name_another_method": ["Some of these results are doubtful; see the notes after them."], "band_gap_eV": {"HSE06": 8.11, "DD-r²SCAN": 10.15, "HISS": 9.45, "r²SCAN": 7.15}, "level_above_valence_band_eV": {"HSE06": 0.39, "DD-r²SCAN": 1.45, "HISS": 0.89, "r²SCAN": -0.22}, "distance_between_the_minima_u½Å": {"HSE06": 1.53, "DD-r²SCAN": 1.65, "HISS": 1.66, "r²SCAN": 1.03}, "longest_move_of_an_atom_Å": {"HSE06": 0.15, "DD-r²SCAN": 0.17, "HISS": 0.17, "r²SCAN": 0.11}, "part_of_each_relaxation_energy_from_ions_beyond_the_cell_eV": 0.39, "states": [{"charge": 2, "net_spin_μB": 3, "structure_in_HSE06": "One Be lies 0.87 Å from a 6-fold site of Al, with 3 O at 1.58 Å.", "relaxation_is_a_rough_one_from_an_extended_curve_in": "HSE06 and r²SCAN", "relaxation_energy_eV": {"HSE06": 1.15, "DD-r²SCAN": 1.53, "HISS": 1.51, "r²SCAN": 0.6}, "phonon_energy_meV": {"HSE06": 56, "DD-r²SCAN": 60, "HISS": 60, "r²SCAN": 46}, "Huang_Rhys_factor": {"HSE06": 17.0, "DD-r²SCAN": 23.0, "HISS": 22.0, "r²SCAN": 8.2}}, {"charge": 1, "net_spin_μB": 2, "structure_in_HSE06": "One Be lies 0.79 Å from a 6-fold site of Al, with 3 O at 1.58 to 1.60 Å.", "relaxation_energy_eV": {"HSE06": 1.05, "DD-r²SCAN": 1.53, "HISS": 1.53, "r²SCAN": 0.64}, "phonon_energy_meV": {"HSE06": 59, "DD-r²SCAN": 63, "HISS": 64, "r²SCAN": 47}, "Huang_Rhys_factor": {"HSE06": 15.0, "DD-r²SCAN": 21.0, "HISS": 21.0, "r²SCAN": 8.8}}], "electron_capture": {"reaction": "Be_Al(+2) + e⁻ → Be_Al(+1)", "centre": "attractive", "energy_released_eV": {"HSE06": 7.72, "DD-r²SCAN": 8.7, "HISS": 8.55, "r²SCAN": 7.37}, "barrier_rests_on_an_extended_curve_in": "HSE06, DD-r²SCAN, HISS and r²SCAN", "barrier_on_the_curves_eV": {"HSE06": "over 2.5", "DD-r²SCAN": "over 2.5", "HISS": "over 2.5", "r²SCAN": "over 2.5"}, "Marcus's_barrier_eV": {"HSE06": "over 2.5", "DD-r²SCAN": "over 2.5", "HISS": "over 2.5", "r²SCAN": "over 2.5"}, "emitted_light_eV": {"HSE06": 6.67, "DD-r²SCAN": 7.18, "HISS": 7.02, "r²SCAN": 6.73}, "its_width_at_0_K_eV": {"HSE06": 0.55, "r²SCAN": 0.54}, "doubts_on_the_cross_section": "In HSE06 the capture releases over three times its relaxation energy, where one vibration gives far too little, and other routes usually take over. An attractive centre often captures much faster through its hydrogen-like states.", "direct_multiphonon_cross_section_at_300_K_cm²": {"HSE06": "under 1e-24", "DD-r²SCAN": "under 1e-24", "HISS": "under 1e-24", "r²SCAN": "under 1e-24"}, "in_HSE06": {"coupling_eV_per_u½Å": 0.012, "coupling_taken_at": "Be_Al(+2)", "Sommerfeld_factor_at_300_K": 20.0}}, "hole_capture": {"reaction": "Be_Al(+1) + h⁺ → Be_Al(+2)", "centre": "repulsive", "energy_released_eV": {"HSE06": 0.39, "DD-r²SCAN": 1.45, "HISS": 0.89, "r²SCAN": -0.22}, "barrier_on_the_curves_eV": {"DD-r²SCAN": 0.0, "HISS": 0.07}, "Marcus's_barrier_eV": {"HSE06": 0.11, "DD-r²SCAN": 0.0, "HISS": 0.06, "r²SCAN": 0.28}, "absorbed_light_that_frees_the_carrier_eV": {"HSE06": 1.44, "DD-r²SCAN": 2.97, "HISS": 2.42, "r²SCAN": 0.42}, "direct_multiphonon_cross_section_at_300_K_cm²": {"HSE06": 2.6e-19, "DD-r²SCAN": 2.2e-17, "HISS": 2.7e-18, "r²SCAN": 1e-22}, "its_range_among_the_hybrids_in_decades": 1.9, "in_HSE06": {"coupling_eV_per_u½Å": 0.052, "coupling_taken_at": "Be_Al(+2)", "Sommerfeld_factor_at_300_K": 0.0013, "coefficient_at_300_K_cm³_per_s": 2.1e-12, "cross_section_cm²": {"150 K": 1.7e-20, "450 K": 1.3e-18}, "its_activation_energy_near_300_K_eV": 0.1}}, "agreement_between_methods": {"the_level_lies": {"in the gap's lower half": "HSE06, DD-r²SCAN and HISS", "outside the gap": "r²SCAN"}, "the_lower_barrier_on_the_curves_is": {"the hole's": "HSE06, DD-r²SCAN, HISS and r²SCAN"}, "the_electron's_capture_is": {"inverted": "HSE06, DD-r²SCAN, HISS and r²SCAN"}, "the_hole's_capture_is": {"not inverted": "HSE06, DD-r²SCAN, HISS and r²SCAN"}, "range_of_λ_among_the_hybrids_as_percent_of_its_mean": 31}, "atoms_in_HSE06": {"orbital_that_takes_the_carrier": "By Löwdin's projections at x = 0.5 and one k-point, which can make like atoms differ, it has 54% on O5 (mostly p), 12% on O8 (mostly p) and 6% on O4 (mostly p), and 5% on the half of the atoms that is furthest from the defect.", "bonds_and_near_distances_that_change_most_Å_from_+2_to_+1": ["Al2–O5 1.997 → 1.857", "O7–Al1 1.914 → 2.040", "Al1–O5 1.923 → 1.812", "Al3–O9 1.869 → 1.968", "O8–Al4 2.028 → 1.954", "Al3–O5 1.895 → 1.828"], "columns": "atom | place at x = 0, in Å from the defect's middle | move to x = 1, in Å | moments at x = 0 and 1, in μB | Bader charges likewise", "nearest_atoms": ["Be1 | 0.00 0.00 0.00 | -0.02 0.02 -0.08 | 0.01 0.01 | 1.75 1.76", "O1 | 0.87 -1.32 -0.05 | -0.01 0.01 -0.01 | 0.03 0.03 | -1.71 -1.71", "O2 | 0.71 1.41 -0.05 | 0.01 0.00 0.04 | 0.03 0.01 | -1.71 -1.73", "O3 | -1.58 -0.09 -0.05 | -0.02 -0.03 0.05 | 0.03 0.01 | -1.71 -1.73", "O4 | -0.81 -1.32 -2.39 | -0.02 -0.05 0.00 | 0.73 0.71 | -1.06 -1.07", "O5 | -0.74 1.37 -2.39 | 0.03 -0.11 0.07 | 0.73 0.05 | -1.06 -1.67", "O6 | 1.55 -0.04 -2.39 | 0.02 -0.01 0.00 | 0.72 0.72 | -1.06 -1.07", "Al1 | 0.03 2.76 -1.30 | -0.04 -0.12 -0.07 | 0.01 0.00 | 2.59 2.59", "Al2 | 0.00 0.00 -3.64 | -0.02 0.06 0.08 | 0.02 0.01 | 2.59 2.59", "O7 | 0.74 3.98 -0.02 | -0.01 -0.01 -0.01 | 0.00 0.00 | -1.73 -1.72", "Al3 | -2.50 1.38 -3.09 | 0.12 0.00 0.04 | 0.01 0.00 | 2.59 2.59", "O8 | -1.63 2.62 -4.33 | -0.03 0.03 -0.06 | 0.13 0.00 | -1.62 -1.72", "O9 | -3.85 1.36 -4.38 | 0.01 0.01 0.01 | 0.00 0.00 | -1.73 -1.72", "Al4 | -2.38 1.36 -5.73 | 0.00 0.03 0.03 | 0.00 0.00 | 2.59 2.59"]}, "curves_in_HSE06": {"columns": "x | Q in u½Å | the cell's energy in eV above its own minimum, of Be_Al(+2) | of Be_Al(+1). Brackets mark a point that the curve leaves out, as one charge's electrons are changing their state there or before it, and a dash one that wasn't obtained.", "points": ["-1.69 | -2.58 | 2.598 | (4.082)", "-1.24 | -1.91 | 1.403 | 2.671", "-0.82 | -1.26 | 0.605 | 1.690", "-0.41 | -0.62 | 0.147 | 1.053", "0.00 | 0.00 | 0.000 | 0.654", "0.25 | 0.38 | 0.053 | 0.435", "0.50 | 0.77 | 0.206 | 0.219", "0.75 | 1.15 | 0.440 | 0.059", "1.00 | 1.53 | (0.695) | 0.000", "1.39 | 2.13 | (0.942) | 0.156", "1.76 | 2.70 | – | 0.611", "2.14 | 3.28 | – | 1.409", "2.53 | 3.88 | – | 2.610"]}, "host_crystal": {"primitive_cell_Å": ["-4.7596 0.0000 0.0000", "2.3798 -4.1219 0.0000", "-2.3798 1.3740 4.3321"], "supercell_matrix": [[-2, -3, -1], [0, 2, -1], [3, 0, -1]], "nearest_image_Å": 12.7, "means_over_directions_in_r²SCAN": {"optical_permittivity": 3.1, "static_permittivity": 10.1, "mean_longitudinal_optical_phonon_meV": 108}, "masses_of_one_band_and_valley_in_HSE06": {"electron": {"density_of_states": 0.38, "harmonic_mean": 0.38}, "hole": {"density_of_states": 2.1, "harmonic_mean": 0.9}}}, "notes_on_the_results": {"notes_with_values_in_HSE06_unless_they_name_another_method": ["In the search for starts Be_Al(+2) had another spin within 0.1 eV, so its spin is undecided.", "In HSE06 the carrier moves to other atoms on the way to the conduction band, and the curves follow it. Its first orbital might give a lower barrier.", "In DD-r²SCAN and HISS the carrier changes its orbital on the defect between the minima. The curves keep to one orbital, so barriers beyond that change are less sure.", "In r²SCAN the level lies outside the gap, so one of the two charges would give up its carrier to a band."]}, "run_times": ["HSE06 relaxation and search for lower electronic states in our DFT code, 3 runs (190 atoms): 22 to 29 s each on one H100.", "HSE06 in our DFT code: both charges' relaxations, the points of both curves, and the searches for lower electronic states (190 atoms): 184 s on one H100.", "HSE06 relaxation of the perfect supercell, and band edges in the primitive cell, in our DFT code (190 atoms): 22 s on one H200.", "HSE06 electron–phonon couplings with the band edges in our DFT code (190 atoms): 140 s on one H100.", "DD-r²SCAN in our DFT code: both charges' relaxations, the points of both curves, and the searches for lower electronic states (190 atoms): 268 s on one H100.", "DD-r²SCAN relaxation of the perfect supercell, and band edges in the primitive cell, in our DFT code (190 atoms): 14 s on one H200.", "HISS in our DFT code: both charges' relaxations, the points of both curves, and the searches for lower electronic states (190 atoms): 241 s on one H100.", "HISS relaxation of the perfect supercell, and band edges in the primitive cell, in our DFT code (190 atoms): 28 s on one H200.", "r²SCAN in our DFT code: both charges' relaxations, the points of both curves, and the searches for lower electronic states (190 atoms): 855 s on 32 vCPUs (AMD EPYC 9755).", "r²SCAN relaxation of the perfect supercell, and band edges in the primitive cell, in our DFT code (190 atoms): 12 s on 32 vCPUs (AMD EPYC)."]}